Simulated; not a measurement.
{"formula": "Ge5Te4Se", "space_group": "I4/mmm", "property": "band gap", "method": {"name": "HSE06, without phonons or spin–orbit coupling, but for the values that name the coupling", "program": "dft"}, "notes": ["HSE06's band edges were sought on its k-mesh, at points where the ground state's bands lie at or near their edges, and where its own levels pointed to a narrower gap. So a place that symmetry doesn't fix is usually taken from those bands, and is only rough.", "The change that spin–orbit coupling makes to the gap is from HSE06 made self-consistent with it.", "In our tests on 16 gaps under 4 eV, HSE06 with the coupling was 0.2 eV narrower than measured on average, and it can be 1 eV narrower in an ionic crystal.", "Coordinates of k are in the reciprocal axes of the conventional cell."], "caution": "Some of these results are doubtful; see the notes after them.", "values": {"band_gap_eV": 0.34, "gap_type": "indirect, but nearly direct", "valence_top_at": "zone-boundary point k = (0.5, 0, 0.5)", "conduction_bottom_at": "near k = (0.5, 0.02, 0.5)", "least_direct_gap_eV": 0.36, "least_direct_gap_at": "zone-boundary point k = (0.5, 0, 0.5)", "band_gap_with_spin_orbit_eV": 0.21, "gap_type_with_spin_orbit": "direct, or nearly so", "least_direct_gap_with_spin_orbit_eV": 0.21}, "structure": {"cell": {"a": 4.158, "c": 29.33}, "sites": [["Ge", "2a", 0, 0, 0], ["Ge", "4e", 0, 0, 0.2013], ["Ge", "4e", 0, 0, 0.4046], ["Te", "4e", 0, 0, 0.0994], ["Te", "4e", 0, 0, 0.3012], ["Se", "2b", 0, 0, 0.5]], "relaxed_in": "r²SCAN+rVV10", "starting_structure": "a calculated one from the Materials Project"}, "ground_state": {"method": "r²SCAN+rVV10", "program": "dft", "energy_above_hull_meV_per_atom": 70, "band_gap_eV": 0.08, "band_gap_with_spin_orbit_eV": 0.0, "magnetic_order": "none"}, "notes_on_the_results": {"notes": ["At their nearest, the two edges' k-points lie 0.04 Å⁻¹ apart.", "In so narrow a gap the coupling may have inverted the bands, which this calculation doesn't check."], "on_the_method": {"known_error": "In our tests on 27 semiconductors to which it gave under 1 eV, HSE06 missed the measured gap by 0.2 eV on average."}}, "run_times": {"this_property": ["HSE06 single point with band energies, 9 runs (10 atoms): from 18 s (49 k-points, bands at 4 k-points) to 53 s (81 k-points, bands at 6 k-points) on 16 vCPUs (AMD EPYC), summing to 5.6 min.", "HSE06+SOC single point with band energies, 5 runs (10 atoms, 49 k-points): from 1.8 min (bands at 1 k-point) to 2.8 min (bands at 11 k-points) on 32 vCPUs (AMD EPYC), summing to 11 min.", "Together these used 7.5 vCPU-hours."]}}